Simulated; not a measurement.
{"material": "A free film of monoclinic (P2₁/c) ZrO2 with (-111) faces, 6 layers of cations thick, at its crystal's own lattice, bare, doped with 1 × (1 Si for Zr) in the cell", "series": ["A free film of a compound in the phase monoclinic (P2₁/c) with (-111) faces, 6 layers of cations thick, at its crystal's own lattice, bare, doped with 1 × (1 Si for the host's cation) in the cell. What changes is the compound.", "A free film of monoclinic (P2₁/c) ZrO2 with (-111) faces, 6 layers of cations thick, at its crystal's own lattice, bare, doped with 1 × (a dopant's neutral group) in the cell. What changes is the dopant.", "A free film of monoclinic (P2₁/c) ZrO2 with (-111) faces, 6 layers of cations thick, at its crystal's own lattice, with both faces ended alike, doped with 1 × (1 Si for Zr) in the cell. What changes is the ending.", "A free film of monoclinic (P2₁/c) ZrO2 with (-111) faces, 6 layers of cations thick, at its crystal's own lattice, bare, doped with 1 × (1 Si for Zr) in the cell. What changes is the cell, in which a larger one dilutes the dopants.", "A free film of ZrO2, 6 layers of cations thick, with 4 in each, at its crystal's own lattice, doped with 1 × (1 Si for Zr) in the cell. What changes is the phase and its face."], "method": "Plane-wave PAW DFT in VASP 6.6.1, with static nuclei and a 600 eV cutoff, on a neutral periodic film of Zr23SiO48 with 14 Å of vacuum and a dipole correction. It was cut from the crystal's r²SCAN+rVV10 structure (indexed on a cell of 5.130, 5.234 and 5.291 Å at 90.0°, 99.1° and 90.0°), with a face of 6.760 × 7.328 Å at 63.6°. Energies are on a 1×2 k-mesh that is shifted off Γ. Levels are on a 2×2 one with Γ, which can miss a band's edge, and so are HSE06's energies, as differences from r²SCAN+rVV10's. One-shot HSE06 is HSE06's energy and levels on r²SCAN+rVV10's orbitals, without self-consistency. There is no vibrational energy, substrate or electrode. The cell has 24 cation sites, 4 in each layer, so the dopants aren't dilute. At each depth the learned potential PET-MAD, with an electrostatic term of ours, searched their sites and surroundings, from the undoped film's r²SCAN+rVV10 structure. The dopants stay in the named layers of cations, or for an anion beside them, and anything that only balances their charge may lie about a layer further. The middle is only 2 layers under a face's, so it isn't the bulk. It is both central layers, which dopants may share, so the sign of the vacuum's step there can depend on which the search took. r²SCAN+rVV10 relaxed the lowest few, with every atom free and steps from PET-MAD, and the other functionals' values are single points on the lowest that keeps the phase, or failing that the lowest. For the solution energy the undoped film takes up 1 cation of α-cristobalite and gives off 1 cation of monoclinic ZrO2. By our own mark, a doped film keeps its phase if the bonds of the half of its cations that lie furthest from the dopants are, as vectors, within 0.16 Å of the undoped film's on average.", "known_errors": ["r²SCAN+rVV10's segregation energies, against 4 estimated from annealed surfaces (Y in ZrO2 and Al2O3, Ca in MgO and Mg in Al2O3): 143% off on average (our mark is 50%), and 3 are too large in size; 4 of 4 have the right sign. This missed our marks. Their trends across dopants, and the solution energies, are unchecked.", "The crystals' ionisation energies in HSE06, one-shot or self-consistent, against 9 from photoemission on oxides and GaN: 7% off on average (our mark is 10%), and 3 are too large in size; the changes between them are 71% off (mark 50%), and 24 of 27 go the right way. This missed our marks.", "A search with twice the effort, from another seed, found a lower form, by over 0.05 eV a cell, in 3 of 35 of the dopants' depths that keep their phase. The largest gain was 1.05 eV a cell, or 70% of their mean solution energy.", "In PBEsol, Quantum ESPRESSO's energies for each area differ from VASP's by 1.1% on average, in 82 of our bare films.", "On average over the 319 of our bare ZrO2 films that had both, one-shot HSE06 differs from self-consistent HSE06 by 0.2% in the energy for each area, +0.05 eV (+0.6%) in the ionisation energy and +0.12 eV (+2.4%) in the gap.", "A dopant's own empty level may be further off. One-shot gaps are wider than self-consistent ones by 10% in TiO2, 32% in CeO2, and within 5% of them in our other compounds that had both.", "A doped film often has several nearly tied forms, and which is lowest can change the vacuum's step by 1 eV, or as much as its whole size."], "thickness_at_the_crystal's_density_nm": 1.9, "segregation_energy_eV_per_Si": {"about": "The film's energy with the dopants there, over that with them in its middle.", "in the top layer": {"r²SCAN+rVV10": -1.146, "r²SCAN": -1.111, "PBEsol": -1.111, "LDA": -1.158, "one-shot HSE06": -1.22, "methods_agree_on_the_sign": "yes"}, "in the second layer": {"r²SCAN+rVV10": -0.058, "r²SCAN": -0.044, "PBEsol": -0.114, "LDA": -0.169, "one-shot HSE06": -0.104, "methods_agree_on_the_sign": "yes"}}, "about_the_edges": "Against the vacuum beside each face. The film's own edges are its last filled and first empty levels, wherever in the film they lie.", "the_undoped_film's_own_edges_eV": {"r²SCAN+rVV10": {"top": {"ionisation_energy": 6.85, "electron_affinity": 2.96}, "bottom": {"ionisation_energy": 6.85, "electron_affinity": 2.95}, "gap": 3.89}, "one-shot HSE06": {"top": {"ionisation_energy": 7.6, "electron_affinity": 2.52}, "bottom": {"ionisation_energy": 7.59, "electron_affinity": 2.52}, "gap": 5.08}}, "about_the_sites": "Coordinations are Hoppe's effective ones, with their weighted bond lengths, and charges are Bader's.", "with_the_dopants": {"in the top layer": {"search": "PET-MAD relaxed 178 starts, of which 0 left the phase, and r²SCAN+rVV10 relaxed 3. Of PET-MAD's starts, 4 came from the forms that like dopants or hosts take. The others ended +0.11 and +0.28 eV from this one.", "r²SCAN+rVV10_change_in_the_bonds_far_from_them_A": 0.01, "that_change_in_each_layer_from_the_top_A": [0.62, 0.12, 0.05, 0.02, 0.01, 0.01], "solution_energy_eV_per_Si": {"r²SCAN+rVV10": 0.932, "r²SCAN": 1.013, "PBEsol": 0.883, "LDA": 0.81, "one-shot HSE06": 0.98, "methods_agree_on_the_sign": "yes"}, "change_from_the_undoped_film_in_the_top's_vacuum_over_the_bottom's_eV": {"r²SCAN+rVV10": 0.7, "r²SCAN": 0.7, "PBEsol": 0.65, "LDA": 0.65}, "the_film's_own_edges_eV": {"r²SCAN+rVV10": {"top": {"ionisation_energy": 7.54, "electron_affinity": 3.63}, "bottom": {"ionisation_energy": 6.84, "electron_affinity": 2.93}, "gap": 3.91}, "one-shot HSE06": {"top": {"ionisation_energy": 8.29, "electron_affinity": 3.19}, "bottom": {"ionisation_energy": 7.59, "electron_affinity": 2.49}, "gap": 5.1}}, "r²SCAN+rVV10_sites": [{"what": "Si", "depth_under_the_top_layer_A": 0.19, "coordination": 4.0, "bond_A": 1.641, "bader_charge_e": 3.2}]}, "in the second layer": {"search": "PET-MAD relaxed 199 starts, of which 0 left the phase, and r²SCAN+rVV10 relaxed 3. Of PET-MAD's starts, 6 came from the forms that like dopants or hosts take. The others ended +0.02 and +0.03 eV from this one.", "r²SCAN+rVV10_change_in_the_bonds_far_from_them_A": 0.02, "that_change_in_each_layer_from_the_top_A": [0.26, 0.38, 0.07, 0.03, 0.01, 0.01], "solution_energy_eV_per_Si": {"r²SCAN+rVV10": 2.02, "r²SCAN": 2.08, "PBEsol": 1.88, "LDA": 1.799, "one-shot HSE06": 2.096, "methods_agree_on_the_sign": "yes"}, "change_from_the_undoped_film_in_the_top's_vacuum_over_the_bottom's_eV": {"r²SCAN+rVV10": -0.14, "r²SCAN": -0.14, "PBEsol": -0.13, "LDA": -0.13}, "the_film's_own_edges_eV": {"r²SCAN+rVV10": {"top": {"ionisation_energy": 6.7, "electron_affinity": 2.79}, "bottom": {"ionisation_energy": 6.84, "electron_affinity": 2.93}, "gap": 3.91}, "one-shot HSE06": {"top": {"ionisation_energy": 7.45, "electron_affinity": 2.35}, "bottom": {"ionisation_energy": 7.59, "electron_affinity": 2.49}, "gap": 5.1}}, "r²SCAN+rVV10_sites": [{"what": "Si", "depth_under_the_top_layer_A": 2.67, "coordination": 4.0, "bond_A": 1.657, "bader_charge_e": 3.19}]}, "in the middle": {"search": "PET-MAD relaxed 190 starts, of which 0 left the phase, and r²SCAN+rVV10 relaxed 3. Of PET-MAD's starts, 7 came from the forms that like dopants or hosts take. The others ended +0.03 and +0.07 eV from this one.", "r²SCAN+rVV10_change_in_the_bonds_far_from_them_A": 0.08, "that_change_in_each_layer_from_the_top_A": [0.1, 0.17, 0.43, 0.16, 0.08, 0.06], "solution_energy_eV_per_Si": {"r²SCAN+rVV10": 2.078, "r²SCAN": 2.124, "PBEsol": 1.995, "LDA": 1.968, "one-shot HSE06": 2.2, "methods_agree_on_the_sign": "yes"}, "change_from_the_undoped_film_in_the_top's_vacuum_over_the_bottom's_eV": {"r²SCAN+rVV10": 0.45, "r²SCAN": 0.45, "PBEsol": 0.4, "LDA": 0.4}, "the_film's_own_edges_eV": {"r²SCAN+rVV10": {"top": {"ionisation_energy": 6.89, "electron_affinity": 3.26}, "bottom": {"ionisation_energy": 6.44, "electron_affinity": 2.81}, "gap": 3.63}, "one-shot HSE06": {"top": {"ionisation_energy": 7.64, "electron_affinity": 2.81}, "bottom": {"ionisation_energy": 7.19, "electron_affinity": 2.36}, "gap": 4.83}}, "r²SCAN+rVV10_sites": [{"what": "Si", "depth_under_the_top_layer_A": 6.56, "coordination": 4.0, "bond_A": 1.669, "bader_charge_e": 3.19}]}}, "r²SCAN+rVV10_structure_with_the_dopants_in_the_top_layer": {"cell_A": [[6.76, 0.0, 0.0], [3.255, 6.566, 0.0], [0.0, 0.0, 32.3]], "fractional_positions": {"O": "0.4930 0.8547 0.7828; 0.2891 0.5281 0.7788; 0.8616 0.0224 0.7631; 0.8541 0.4228 0.7561; 0.1487 0.0981 0.7324; 0.4814 0.1724 0.7222; 0.0215 0.6865 0.7181; 0.4744 0.7364 0.7092; 0.7861 0.2409 0.6890; 0.1436 0.3624 0.6730; 0.6971 0.8845 0.6676; 0.3852 0.5228 0.6495; 0.1166 0.9035 0.6475; 0.7927 0.5484 0.6265; 0.3497 0.0725 0.6211; 0.7247 0.1814 0.6106; 0.0791 0.6210 0.5875; 0.4466 0.7294 0.5763; 0.0086 0.2504 0.5709; 0.6873 0.8991 0.5545; 0.4125 0.2767 0.5458; 0.0936 0.9238 0.5287; 0.6548 0.4434 0.5230; 0.0145 0.5616 0.5112; 0.3895 0.9806 0.4899; 0.7491 0.0983 0.4783; 0.3098 0.6206 0.4727; 0.9907 0.2683 0.4571; 0.7145 0.6443 0.4458; 0.3969 0.2923 0.4309; 0.9569 0.8134 0.4247; 0.3156 0.9354 0.4130; 0.6916 0.3482 0.3917; 0.0555 0.4647 0.3803; 0.6122 0.9913 0.3742; 0.2972 0.6356 0.3600; 0.0184 0.0144 0.3474; 0.7049 0.6616 0.3328; 0.2599 0.1848 0.3260; 0.6193 0.2957 0.3140; 0.0073 0.7113 0.2944; 0.3600 0.8399 0.2836; 0.9144 0.3642 0.2776; 0.5907 0.0086 0.2530; 0.3226 0.3713 0.2454; 0.0238 0.0382 0.2338; 0.5580 0.5492 0.2307; 0.9363 0.6812 0.2172", "Zr": "0.2628 0.7941 0.7573; 0.1702 0.3873 0.7412; 0.6764 0.8720 0.7367; 0.5046 0.2173 0.6584; 0.0254 0.6678 0.6505; 0.4696 0.7604 0.6458; 0.9978 0.2104 0.6370; 0.8075 0.5895 0.5603; 0.3340 0.0353 0.5520; 0.7683 0.1378 0.5475; 0.2915 0.5861 0.5393; 0.1111 0.9582 0.4619; 0.6358 0.4050 0.4542; 0.0702 0.5071 0.4492; 0.5949 0.9543 0.4408; 0.4137 0.3270 0.3646; 0.9394 0.7752 0.3561; 0.3788 0.8710 0.3501; 0.8967 0.3271 0.3430; 0.2372 0.1434 0.2616; 0.7271 0.6939 0.2613; 0.6780 0.2515 0.2530; 0.1912 0.6951 0.2445", "Si": "0.8793 0.2068 0.7370"}}, "run_times": ["a crystal's r²SCAN+rVV10 relaxation in VASP, with steps from PET-MAD (12 atoms): 274 s on 16 vCPUs (AMD EPYC).", "a search of the faces with the learned potential PET-MAD, 2 runs (72 atoms): 107 to 313 s each on 16 vCPUs (Intel Xeon).", "a film's r²SCAN+rVV10 relaxation in VASP, with steps from PET-MAD, 10 runs (72 atoms): 873 to 1,425 s each on 16 vCPUs (AMD EPYC, Intel Xeon).", "a search of the dopants' sites with the learned potential PET-MAD, 6 runs (72 atoms): 134 to 317 s each on 32 vCPUs (AMD EPYC, Intel Xeon).", "a search of the dopants' sites with the learned potential PET-MAD, 5 runs (72 atoms): 33 to 83 s each on 8 vCPUs (AMD EPYC, Intel Xeon).", "a film's single points in VASP, in r²SCAN+rVV10, r²SCAN, PBEsol and the LDA, with Bader's charges by critic2, 4 runs (72 atoms): 1,414 to 2,055 s each on 16 vCPUs (AMD EPYC, Intel Xeon).", "a film's one-shot HSE06 single point in VASP, after one in r²SCAN+rVV10, 4 runs (72 atoms): 971 to 2,003 s each on 32 vCPUs (AMD EPYC, Intel Xeon).", "a crystal's single points in VASP, in r²SCAN+rVV10, r²SCAN, PBEsol and the LDA, with Bader's charges by critic2, 2 runs (12 atoms): 203 to 253 s each on 8 vCPUs (AMD EPYC).", "a crystal's one-shot HSE06 single point in VASP, after one in r²SCAN+rVV10, 3 runs (12 atoms): 104 to 276 s each on 8 vCPUs (AMD EPYC).", "a crystal's r²SCAN+rVV10 relaxation in VASP, with steps from PET-MAD (12 atoms): 447 s on 8 vCPUs (AMD EPYC).", "a crystal's single points in VASP, in r²SCAN+rVV10, r²SCAN, PBEsol and the LDA, with Bader's charges by critic2 (12 atoms): 179 s on 16 vCPUs (AMD EPYC)."]}